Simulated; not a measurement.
{"formula": "LaAgSnSe3", "space_group": "P2_1/m", "property": "band gap under pressure", "method": {"name": "r²SCAN+rVV10, from cells of slightly less and more volume with the shape and atoms relaxed, at 0 K", "program": "dft", "known_error": "In our tests of r²SCAN on nine mostly stiff crystals without moments, the gap's dE/d ln V was on average 1.0 eV from the measured one and its dE/dP 7 meV per GPa, though a soft crystal's error per GPa can be many times that."}, "notes": ["The slopes leave out spin–orbit coupling, which can change them.", "The remaining notes are on the crystal's structure and ground state.", "r²SCAN+rVV10 puts Cu's and Ag's filled d levels too high, so such a compound's gap is typically 0.6 to 1.1 eV too narrow, and can close."], "structure": {"cell": {"a": 8.651, "b": 4.12, "c": 9.221, "beta": 102.32}, "sites": [["Ag", "2e", 0.0921, 0.25, 0.0822], ["La", "2e", 0.1768, 0.25, 0.7271], ["Sn", "2e", 0.663, 0.25, 0.6589], ["Se", "2e", 0.0909, 0.25, 0.3749], ["Se", "2e", 0.5882, 0.25, 0.3481], ["Se", "2e", 0.7578, 0.25, 0.0211]], "relaxed_in": "r²SCAN+rVV10", "starting_structure": "a calculated one from the Alexandria database"}, "values": {"gap_slope_with_pressure_meV_per_GPa": null, "gap_slope_with_log_volume_eV": null, "least_direct_gap_slope_with_log_volume_eV": 6.15, "hydrostatic_bulk_modulus_GPa": 36.1}, "ground_state": {"method": "r²SCAN+rVV10", "program": "dft", "energy_above_hull_meV_per_atom": 82, "band_gap_eV": 1.37, "band_gap_with_spin_orbit_eV": 1.35, "magnetic_order": "none"}, "notes_on_the_results": {"notes": ["With 2% less and more volume (steps of 0.02 in ln V), and the shape and atoms relaxed, the pressure changes by +0.79 and −0.66 GPa, which is a bulk modulus of 36.1 GPa. Each 1% of volume changes a by 0.47%, b by 0.12% and c by 0.24%, and the angles too.", "The r²SCAN+rVV10 gap changes by −159 meV when squeezed and by +121 meV when stretched. Those make no single slope, as the bottom of the conduction bands moves to another k-point when squeezed. The squeezed side alone gives a dE/d ln V of 7.95 eV and the stretched side 6.06, and neither counts as a result.", "The least direct gap changes by −124 meV when squeezed and by +122 meV when stretched, so its dE/d ln V is 6.15 eV and its dE/dP is −170.2 meV per GPa."]}, "run_times": {"this_property": ["r²SCAN+rVV10 relaxation in a fixed cell, 9 runs (12 atoms, 120 k-points): from 12 s (4 steps) to 66 s (6 steps) on 16 vCPUs, summing to 4.8 min.", "r²SCAN+rVV10 single point with band energies, 3 runs (12 atoms, 36 k-points, bands at 47 k-points): 5 to 7 s each on 16 vCPUs (AMD EPYC), summing to 18 s.", "Together these used 82 vCPU-minutes."]}}